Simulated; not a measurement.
{"formula": "BiCu3S3", "space_group": "P2_12_12_1", "property": "an insulator's quasiparticle gap, as photoemission measures it", "method": {"name": "G₀W₀, starting from the crystal as relaxed in r²SCAN", "program": "dft", "settings": {"start": "HSE06"}, "as_run": ["G₀W₀ from HSE06, by the DFT code, on the structure that r²SCAN relaxed in the DFT code, with the screening's full dependence on frequency and without spin–orbit coupling or phonons."], "by_quantity": ["band gap, least direct gap: G₀W₀ from HSE06"], "in_general": "One step of many-body perturbation theory corrects a starting functional's band edges for screened exchange and correlation. Excitons, phonons and spin–orbit coupling, which usually lower absorption edges, are left out. Started from r²SCAN it averaged 0.1 eV above 24 simple solids' measured gaps, and started from HSE06 0.3, scattering by 0.2. Those tests extrapolated the basis, where this calculation takes the DFT code's correction for it, and their errors needn't hold where compact d or f levels form a band edge. The DFT code calculates the quasiparticle levels. Our own scripts extrapolate them in k-points, apply the DFT code's correction for the incomplete basis, interpolate the corrections onto the crystal's denser bands, and for heavy atoms may estimate spin–orbit coupling from its effect in r²SCAN."}, "notes": ["G₀W₀ from HSE06, by the DFT code, on the structure that r²SCAN relaxed in the DFT code, with the screening's full dependence on frequency and without spin–orbit coupling or phonons."], "caution": "Some of these results are doubtful; see the notes after them.", "structure": {"cell": {"a": 6.659, "b": 7.73, "c": 10.46}, "sites": [["Bi", "4a", 0.1232, 0.1961, 0.263], ["Cu", "4a", 0.0256, 0.5599, 0.5417], ["Cu", "4a", 0.0645, 0.1734, 0.5962], ["Cu", "4a", 0.1282, 0.3637, 0.9145], ["S", "4a", 0.0932, 0.8088, 0.4271], ["S", "4a", 0.1019, 0.8271, 0.0585], ["S", "4a", 0.118, 0.5514, 0.7491]], "relaxed_in": "r²SCAN", "starting_structure": "a measured one from the Crystallography Open Database"}, "values": {"band_gap_by_G₀W₀_from_HSE06_in_eV": 1.88, "least_direct_gap_by_G₀W₀_from_HSE06_in_eV": 2.02, "excess_of_the_least_direct_gap_over_the_band_gap_by_G₀W₀_from_HSE06_in_eV": 0.14}, "notes_on_the_results": {"notes": ["Band gap by G₀W₀: 1.88 eV, indirect, from Γ to the zone-boundary point k = (0.5, 0, 0.5). The least direct gap is 2.02 eV, at a point near k = (0, 0.17, 0). Here k is in the reciprocal axes of the conventional cell.", "In HSE06, G₀W₀'s two edge states lie 1.74 eV apart. With bare exact exchange in place of HSE06's exchange and correlation they would lie 8.8 eV apart, so screening takes back 6.9 eV. The quasiparticles' weights Z are 0.74 at the top and 0.80 at the bottom.", "Convergence: 12 k-points, with the screening and the empty bands cut off at 100 eV, give an unconverged 1.44 eV between the final edge states. Extrapolating the mesh, from 4 and 12 points, changes that by −0.02 eV. The DFT code's own correction for the incomplete basis, taken from two further runs on that finer mesh, one without it and one with it and with the program's own choice of bands and screening cutoff, changes those states' separation by +0.47 eV. An edge lies between the mesh's points, where the correction is interpolated. The numerical error is about ±0.25 eV, mostly from the basis. That error's share from the basis isn't measured for this crystal, but is taken as 40% of the correction, and at least 0.25 eV.", "The compact d levels of Cu converge very slowly with the basis in GW, so where they form a band edge, the gap rests on the DFT code's correction for that basis, and may be off by a few tenths of an eV. Spin–orbit coupling narrows r²SCAN's gap by 0.39 eV."], "on_the_method": {"caveats": ["The compact d levels of Cu converge very slowly with the basis in GW, so where they form a band edge, the gap rests on the DFT code's correction for that basis, and may be off by a few tenths of an eV.", "An edge lies between the mesh's points, where the correction is interpolated. The numerical error is about ±0.25 eV, mostly from the basis. That error's share from the basis isn't measured for this crystal, but is taken as 40% of the correction, and at least 0.25 eV."], "uncertainty_of_the_calculation": {"band gap": "0.25 eV"}}}, "run_times": {"this_calculation": ["G₀W₀@HSE06 quasiparticle energies with their ground state (28 atoms, 4 k-points, 1,403 bands, 100 eV screening cutoff): 93 s on 16 vCPUs (AMD EPYC).", "G₀W₀@HSE06 quasiparticle energies with their ground state (28 atoms, 12 k-points, 1,403 bands, 100 eV screening cutoff): 2.6 min on 60 vCPUs (AMD EPYC).", "G₀W₀@HSE06 quasiparticle energies without the basis correction, with their ground state (28 atoms, 12 k-points, 1,403 bands, 100 eV screening cutoff): 6.5 min on 16 vCPUs (Intel Xeon).", "G₀W₀@HSE06 quasiparticle energies with the basis correction, with their ground state (28 atoms, 12 k-points, 890 bands, 101 eV screening cutoff): 6.7 min on 16 vCPUs (Intel Xeon).", "r²SCAN single point with band energies, 2 runs (28 atoms, 54 k-points): 32 s (bands at 4 k-points) and 35 s (bands at 2 k-points) on 16 vCPUs (Intel Xeon).", "r²SCAN+SOC single point with band energies (28 atoms, 36 k-points, with a search for the band edges over many further k-points): 2.2 min on 16 vCPUs (AMD EPYC).", "Together these used 7.4 vCPU-hours."]}}